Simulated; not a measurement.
{"formula": "HgV2Cl4", "space_group": "C2/m", "property": "relaxed structure and formation energy", "method": {"name": "r²SCAN+U+rVV10 (U = 1 eV on V)", "program": "our DFT code", "known_error": "On oxides and halides with a U in our tests, it missed measured formation enthalpies by 0.03 eV per atom and volumes by 2% on average. Its competing phases and elements may have used any of our builds. Put on one zero, their energies agreed within 0.13 meV per atom in nine of ten, but about one magnetic run in fifty ended in another state."}, "notes": ["A learned potential took the relaxation's first steps, and DFT finished it. No distortion of lower symmetry was looked for, except any that an order of spins or orbitals brings, so the crystal may be unstable against one.", "The values with spin–orbit coupling rest on a further run, with no atom moved and the spins started along c. All the others leave it out. In our tests on six compounds, our DFT code and VASP differed by 0.01 eV per atom on average in the coupling's effect on the formation energy.", "The hull is built from a list of measured and predicted phases of these elements, in the same method. Most of those were relaxed by a learned potential and then loosely by DFT, which in a few left the potential's cell as it was.", "The energies of the metals with a U, and of O₂, F₂ and Cl₂, each have a shift that is fitted to measured formation enthalpies.", "A label such as Cl1 counts that element's sites, in the structure's order.", "The formation energy is relative to solid Hg, V's fitted energy and Cl₂'s fitted energy.", "Our list of phases has no other structure of this formula, so none was compared.", "A non-collinear magnetic order, of which none was calculated, may be lower.", "Its gap is called direct or indirect in the zone of the magnetic cell, which is twice as large as the crystal's primitive cell and folds its bands.", "In our tests on five chlorides and bromides, the gap in r²SCAN with a U was up to 1.5 eV too narrow.", "r²SCAN+U+rVV10 can choose the wrong magnetic order, or give one to a crystal that really has none."], "caution": "Some of these results are doubtful; see the notes after them.", "values": {"formation_energy_eV_per_atom": -1.308, "energy_above_hull_meV_per_atom": 82, "band_gap_eV": 2.82, "gap_is_direct": true, "least_direct_gap_eV": 2.82, "density_g_per_cm3": 3.75, "volume_Å3_per_atom": 28.12, "magnetic_order": "antiferromagnetic", "kind_of_order_is_decided_in_this_method": true, "net_moment_μB_per_formula_unit": 0.0, "formation_energy_with_spin_orbit_eV_per_atom": -1.295, "band_gap_with_spin_orbit_eV": 2.79, "dimensions_of_bonding": 2, "is_polar": false, "nearest_neighbours_Å": {"V–Cl": 2.49, "Hg–Hg": 3.54}, "neighbours": {"Hg": "2 Hg at 3.54 Å (180° apart)", "V": "6 Cl (5 at 2.49 and 1 at 2.50 Å) [VCl₆ octahedron]", "Cl1": "3 V (2 at 2.49 and 1 at 2.50 Å)", "Cl2": "3 V at 2.49 Å"}, "shortest_distances_of_other_pairs_Å": {"V–V": 3.54}, "lowest_mixture_of_other_formulas": [{"formula": "VCl2", "space_group": "P-3m1", "share_of_atoms": 0.857, "formation_energy_eV_per_atom": -1.623, "structure_is_from": "the Materials Project"}, {"formula": "Hg", "share_of_atoms": 0.143}], "energy_above_that_mixture_meV_per_atom": 82}, "structure": {"cell": {"a": 18.851, "b": 3.536, "c": 6.236, "beta": 108.73}, "sites": [["Hg", "2a", 0, 0, 0], ["V", "4i", 0.2496, 0, 0.2495], ["Cl", "4i", 0.1716, 0, 0.8419], ["Cl", "4i", 0.3283, 0, 0.6558]], "relaxed_in": "r²SCAN+U+rVV10 (U = 1 eV on V)", "before_relaxation": {"source": "a calculated one from the Alexandria database", "space_group": "C2/m", "cell": {"a": 20.298, "b": 3.641, "c": 6.323, "beta": 107.8}, "sites": [["Hg", "2a", 0, 0, 0], ["V", "4i", 0.2499, 0, 0.2499], ["Cl", "4i", 0.1809, 0, 0.8487], ["Cl", "4i", 0.319, 0, 0.6504]]}}, "notes_on_the_results": {"notes": ["Through its 6 Cl, V shares edges with 6 V. That count leaves out Hg.", "The strongest bonds, judged by their lengths, form layers and chains, and the shortest contact between those is Hg–Cl at 3.67 Å.", "In its magnetic order, a distortion strains the crystal by up to 0.6% and shifts atoms by up to 0.05 Å, which is averaged out in the structure that is given.", "Occupations of the d shells' natural orbitals, out of 1 for each spin, with U = 1 eV on V: V, majority 0.99 × 2, 0.98, 0.16 × 2 and minority 0.13 × 2, 0.04 × 3."]}, "run_times": {"relaxation_and_ground_state": ["The learned potential PET-OMat, first guess at the structure, which DFT may not use (7 atoms): 10 s on 4 vCPUs (Intel Xeon).", "Our DFT code, r²SCAN+U+rVV10 single point, 17 runs: from 8 s (7 atoms, 36 k-points, spin-polarised, light settings) to 27 s (7 atoms, 120 k-points, spin-polarised, light settings) on 4 vCPUs (Intel Xeon), summing to 3.9 min.", "Our DFT code, r²SCAN+U+rVV10 single point, 10 runs (spin-polarised, light settings): from 3 s (14 atoms, 18 k-points) to 12 s (28 atoms, 12 k-points) on 16 vCPUs, summing to 55 s.", "Our DFT code, r²SCAN+U+rVV10 relaxation, 11 runs (spin-polarised): from 5 s (7 atoms, 64 k-points, 3 steps) to 29 s (14 atoms, 120 k-points, 2 steps) on 16 vCPUs, summing to 2.8 min.", "Our DFT code, r²SCAN+U+rVV10 single point with band energies, 3 runs (14 atoms, spin-polarised): from 4 s (20 k-points, bands at 12 k-points) to 62 s (120 k-points, bands at 104 k-points) on 16 vCPUs, summing to 79 s.", "Our DFT code, r²SCAN+U+rVV10+SOC single point with band energies (14 atoms, 20 k-points, bands at 12 k-points): 63 s on 16 vCPUs (Intel Xeon).", "Together these used 1.9 vCPU-hours."]}}